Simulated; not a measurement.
{"formula": "Ti3TcZn2", "space_group": "P4/mmm", "property": "electric field gradients and quadrupole couplings", "method": {"name": "r²SCAN", "program": "dft", "known_error": "In our tests on 74 crystals, none a known magnet or with a U, 83 quadrupole couplings lay typically 10% from the measured ones, but small ones can be far off, and in four salts with nearly degenerate d orbitals Fe's Mössbauer splittings were mostly 1.6 to 3 times too large."}, "notes": ["The gradients are for atoms at rest. Vzz is the tensor's principal value of largest size. A coupling is the size of eQVzz/h, for the isotope's tabulated quadrupole moment Q (Stone, IAEA, INDC(NDS)-0833, 2021). A site's number counts its element's sites in the structure's order.", "The gradients are those of the magnetic state, whose order, uneven filling of the orbitals or slight distortion can give a site a gradient or an asymmetry that the structure's symmetry forbids. Where it makes a site's atoms differ, the largest is given. An NQR line leaves out the hyperfine field of that order, which would split it."], "caution": "Some of these results are doubtful; see the notes after them.", "structure": {"cell": {"a": 3.149, "c": 9.2}, "sites": [["Ti", "1a", 0, 0, 0], ["Ti", "2g", 0, 0, 0.3425], ["Tc", "1d", 0.5, 0.5, 0.5], ["Zn", "2h", 0.5, 0.5, 0.1715]], "relaxed_in": "r²SCAN", "starting_structure": "a calculated one from the Open Quantum Materials Database"}, "values": {"sites": {"Ti1": {"Vzz_1e21_V_per_m2": 0.46, "asymmetry": 0.05, "isotope": "49Ti", "quadrupole_coupling_size_MHz": 2.72, "highest_NQR_line_MHz": 0.583}, "Ti2": {"Vzz_1e21_V_per_m2": 0.28, "asymmetry": 0.42, "isotope": "49Ti", "quadrupole_coupling_size_MHz": 1.66, "highest_NQR_line_MHz": 0.349}, "Tc": {"Vzz_1e21_V_per_m2": 5.0, "asymmetry": 0.1, "isotope": "99Tc", "quadrupole_coupling_size_MHz": 15.6, "highest_NQR_line_MHz": 2.6}, "Zn": {"Vzz_1e21_V_per_m2": -0.56, "asymmetry": 0.88, "Vzz_axis": "along c (towards a neighbouring Tc)", "isotope": "67Zn", "quadrupole_coupling_size_MHz": 1.66, "highest_NQR_line_MHz": 0.448}}}, "ground_state": {"method": "r²SCAN", "program": "dft", "energy_above_hull_meV_per_atom": 5, "magnetic_order": "antiferromagnetic", "kind_of_order_is_decided_in_this_method": false}, "notes_on_the_results": {"notes": ["At Ti1, Ti2 and Tc, a coarser mesh of k-points may change the gradient by up to a quarter, or by 0.04 × 10²¹ V/m² where it is small.", "Where the asymmetry is near 1, Vzz's sign and axis say little.", "The remaining notes are on the crystal's structure and ground state.", "The magnetic order is undecided, since the lowest states are too close to rank with confidence. DFT often gives a metal weak moments that the real one lacks, so this one's may not be real.", "In its magnetic order, a distortion strains the crystal by up to 0.3%, which is averaged out in the structure that is given."]}, "run_times": {"this_property": ["r²SCAN single point with electric field gradients, 2 runs (12 atoms, spin-polarised): 15 s (480 k-points) and 27 s (980 k-points) on 16 vCPUs (AMD EPYC)."]}}